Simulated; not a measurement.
{"formula": "V3Co7", "space_group": "C2/m", "property": "magnetic ground state among collinear orders", "method": {"name": "r²SCAN", "program": "dft", "known_error": "On metals of V to Ni other than oxides and halides in our tests, it told rightly whether a magnet has a net moment or is an antiferromagnet in 82 of 96, made strong magnets' net moments 14% too large on average, and gave moments to 13 of 22 that have no magnetic order. Its competing phases and elements may have used any of our builds. Put on one zero, their energies agreed within 0.13 meV per atom in nine of ten, but about one magnetic run in fifty ended in another state."}, "notes": ["The moments are spins alone, and a site's is that within a sphere whose radius is about 0.4 of its atom's shortest bond.", "A label such as V1 counts that element's sites, in the structure's order.", "Moments that are too large can reverse the polarisation's sign, as they do in iron.", "r²SCAN puts the magnetic metals Cr, Fe and Co too low in energy beside many of their compounds, so one that has been made can seem unstable, most of all where that element is among its competing phases.", "In our tests r²SCAN made most magnetic metals' net moments too large, a few by over half. A weak moment can be several times too large, and even a large one may not be real."], "caution": "Some of these results are doubtful; see the notes after them.", "structure": {"cell": {"a": 12.778, "b": 3.567, "c": 4.946, "beta": 103.56}, "sites": [["V", "2a", 0, 0, 0], ["V", "4i", 0.1925, 0, 0.6184], ["Co", "2c", 0, 0, 0.5], ["Co", "4i", 0.2025, 0, 0.1136], ["Co", "4i", 0.4005, 0, 0.6918], ["Co", "4i", 0.4005, 0, 0.1933]], "relaxed_in": "r²SCAN", "starting_structure": "a calculated one from the Alexandria database"}, "values": {"magnetic_order": "ferrimagnetic", "kind_of_order_is_decided_in_this_method": false, "net_moment_μB_per_formula_unit": 3.26, "magnetisation_T": 0.35, "site_moments_μB": {"V1": -0.79, "V2": -0.73, "Co1": 0.5, "Co2": 0.94, "Co3": 0.78, "Co4": 1.27}, "spin_polarisation_at_fermi_level_percent": -40, "list_of_orders": [{"order": "the ground state's order (spins opposed in all of the Co1–V2 pairs at 2.39 Å, all of the Co2–V2 pairs at 2.43 Å and none of the Co2–Co4 pairs at 2.47 Å)", "energy_meV_per_magnetic_atom": 0}, {"order": "spins opposed in all of the Co1–V2 pairs at 2.39 Å, 1/3 of the Co2–V2 pairs at 2.43 Å and all of the Co2–Co4 pairs at 2.47 Å (0.4 to 0.9 μB on V)", "energy_meV_per_magnetic_atom": 2.1}, {"order": "spins opposed in all of the Co2–Co4 pairs at 2.47 Å (no moment on V and 0.9 to 1.1 μB on only 6/7 of the Co)", "energy_meV_per_magnetic_atom": 24}]}, "ground_state": {"method": "r²SCAN", "program": "dft", "energy_above_hull_meV_per_atom": 83}, "notes_on_the_results": {"notes": ["By their coarse meshes of k-points, the list's energies can be several meV off.", "The polarisation is averaged over about 0.1 eV, and is negative since it favours the minority spin.", "The magnetic order is undecided, since the lowest states are too close to rank with confidence. One of them has opposed spins and no net moment, and the values are for another. Spins are opposed in all of the Co1–V2 pairs at 2.39 Å and in all of the Co2–V2 pairs at 2.43 Å.", "This is the lowest state found from 75 collinear starts. The list's distances and energies, per V or Co atom, are from rougher runs with fewer k-points, on the structure relaxed from parallel spins. Some spins of a parallel start turned over by themselves, so there is no relaxed parallel state to compare with. The list leaves out further states, from +27 up."]}}